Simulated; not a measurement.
{"formula": "NdScGe", "space_group": "I4/mmm", "property": "Raman spectrum", "method": {"name": "harmonic modes at Γ, from force constants by displacements in r²SCAN", "program": "Our DFT code, with our own scripts for the modes and their symmetries", "known_error": "In our tests on 8 metals, half of 23 measured Raman lines were met within 2.1%, but three were 13 to 15% off."}, "notes": ["Only a few kinds of bond are examined in naming a mode's motion, so it may also stretch others.", "The lines' areas aren't calculated.", "Scattering by magnons is left out.", "The k-points can move a metal's low modes far: in our tests a denser mesh raised one by half in one metal, and made a large imaginary one real in another.", "Our tests of these vibrations against measurement had no crystal with a partly filled 4f shell in the core.", "The remaining notes are on the crystal's structure and ground state.", "Nd is calculated as trivalent, with its 4f electrons held in the core, so their moment and levels are left out. Its PAW file is pslibrary's, regenerated with an added f projector that was set by agreement with VASP.", "r²SCAN can give a metal moments that are too large, or that the real one lacks, and can choose the wrong order."], "caution": "Some of these results are doubtful; see the notes after them.", "values": {"lines_allowed_by_symmetry": 4, "strongest_line_cm-1": null, "strongest_line_percent_of_area": null, "strongest_line_efficiency_1e-9_per_cm_per_sr": null, "total_efficiency_1e-9_per_cm_per_sr": null, "lines": [{"frequency_cm-1": 85, "symmetry": "Eg", "kinetic_energy_and_motion": "Nd 71%, Ge 29%"}, {"frequency_cm-1": 116, "symmetry": "A1g", "kinetic_energy_and_motion": "Nd 99%"}, {"frequency_cm-1": 149, "symmetry": "Eg", "kinetic_energy_and_motion": "Ge 71%, Nd 29%"}, {"frequency_cm-1": 162, "symmetry": "A1g", "kinetic_energy_and_motion": "Ge 99%; stretches Sc–Ge"}], "optical_modes_by_where_symmetry_allows_them": {"Raman": "2A1g + 2Eg", "infrared": "2A2u + 3Eu", "neither Raman nor infrared": "B2u"}}, "structure": {"cell": {"a": 4.316, "c": 15.998}, "sites": [["Nd", "4e", 0, 0, 0.1774], ["Sc", "4c", 0, 0.5, 0], ["Ge", "4e", 0, 0, 0.3781]], "relaxed_in": "r²SCAN", "starting_structure": "a calculated one from the Materials Project"}, "ground_state": {"method": "r²SCAN", "program": "our DFT code", "energy_above_hull_meV_per_atom": 0, "magnetic_order_without_4f_moments": "ferromagnetic"}, "notes_on_the_results": {"notes": ["In r²SCAN the crystal has no gap, so any laser would be in resonance.", "A separate calculation of its harmonic spectrum, by frozen waves, found no imaginary mode at its own wavevectors."]}, "run_times": {"this_property": ["Our DFT code, r²SCAN finite-difference Γ-point phonons with their ground state (6 atoms, 576 k-points, spin-polarised): 2.6 min on 16 vCPUs (Intel Xeon)."]}}